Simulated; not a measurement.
{"formula": "AgCuO2", "space_group": "C2/m", "property": "point defect", "of": {"defect": "interstitial H"}, "method": {"name": "r²SCAN supercell at one k-point, searched from several starting structures in PBEsol, corrected for its size, and set against HSE06's band edges", "program": "VASP 6.6.1, with our DFT code for the band edges and the permittivity, and pydefect 0.10.1 for the correction", "known_error": "Hydrogen's levels were 0.07 eV from measured ones on average in eight semiconductors; formation energies were 0.5 eV off for Schottky and Frenkel pairs, nearly all in halides, and a like calculation of neutral oxygen vacancies was 0.8 eV off; those tests had no host whose gap r²SCAN closes."}, "notes": ["Charges from +3 to −1 were calculated, in a supercell of 80 atoms whose images lie 10.2 Å apart. There, at one mean-value k-point, away from Γ, VASP relaxed 15 defect structures with PBEsol, and then, with r²SCAN, the best at each charge that the defect held. A relaxation stops, often at its first step in the second functional, once it is predicted to gain under 4 meV more in the first or 8 meV in the second, and that gain is counted. One that runs out of steps may have up to 50 meV left. The size correction (after Kumagai and Oba) uses a static permittivity of 6 to 22 by axis, from our DFT code's perturbation theory with r²SCAN. That functional gives this crystal next to no gap, so the permittivity is a rough one, from a coarse k-mesh that avoids the points of high symmetry, and with the response to a field in HSE06.", "Steam and hydrogen's other gaseous compounds are counted only as solids at 0 K, so in a crystal that hydrogen reduces easily the true formation energy is higher.", "The remaining notes are on the crystal's structure and ground state.", "A real form can lie above another if it is made at high pressure or temperature. DFT can also misrank two forms, as r²SCAN puts rutile above anatase, and hcp Co above bcc.", "r²SCAN binds monovalent Cu in oxides too weakly against divalent Cu and the metal, by about 0.1 eV for each Cu atom in our test against measurement. So it makes Cu₂O unstable against CuO and Cu, though the real one is stable."], "caution": "Some of these results are doubtful; see the notes after them.", "values": {"host_band_gap_eV": 0.89, "stable_charges": [1, 0], "transition_levels": [{"charges": "+1/0", "above_valence_band_eV": 0.82, "below_conduction_band_eV": 0.07, "kind": "shallow donor"}], "formation_energy_with_fermi_level_at_valence_band_top_eV": {"+1": 0.17, "0": 0.99}, "formation_energy_with_fermi_level_in_mid_gap_eV": 0.62, "growth_for_these_energies": {"chemical_potentials_from_elements_at_0_K_eV": {"H": -1.4}, "in_equilibrium_with": ["solid H₂O from the Materials Project", "solid Ag₂Cu₂O₃ from the Materials Project"]}}, "structure": {"cell": {"a": 6.18, "b": 2.781, "c": 5.909, "beta": 108.84}, "sites": [["Ag", "2a", 0, 0, 0], ["Cu", "2d", 0, 0.5, 0.5], ["O", "4i", 0.1324, 0, 0.7047]], "relaxed_in": "r²SCAN", "starting_structure": "a measured one from the Crystallography Open Database"}, "ground_state": {"method": "r²SCAN", "program": "our DFT code", "energy_above_hull_meV_per_atom": 28, "magnetic_order": "none"}, "notes_on_the_results": {"notes": ["Aligned by the mean electrostatic potential, HSE06's valence-band top lies 0.77 eV below r²SCAN's, and its conduction-band bottom 0.18 eV above r²SCAN's, whose bands overlap by 0.06 eV with the supercell's settings. Since its bands meet or nearly do, r²SCAN's edges needn't be the same states as HSE06's, so whatever rests on them is rough. Unless it is said below, a deep level stays put while those edges move, so its depth changes by that edge's shift.", "The level (+1/0) is shallow: no deeper state of its electron was found by a search that began in PBEsol, and a hydrogen-like model with a calculated band mass of 0.73 free-electron masses binds it by roughly 0.068 eV.", "At a charge of +1, it has 1 O at 0.98 Å.", "By these energies the crystal can't form from O₂ at 1000 K and 1 bar (−1.10 eV for O), so the growth that needs the least of that gas is taken, whether or not it is the best. From H₂ gas at 1000 K and 1 bar, whatever else that would form, H⁺ costs −0.52 eV with the Fermi level at the valence-band top.", "Only its likeliest places were calculated, so a lower one may have been missed. With so narrow a gap in r²SCAN the bands are far from parabolic, so the band mass is rough, and so is a shallow level's depth. Only the nearest neighbours are listed, so longer bonds may be left out.", "The remaining notes are on the crystal's structure and ground state.", "The crystal lies 28 meV per atom above another structure of this formula, in space group P6_3/mmc.", "The ground state's bands, in r²SCAN, touch or overlap only slightly, and that functional can close a real gap."]}, "run_times": {"this_property": ["Our DFT code, r²SCAN single point (4 atoms, 192 k-points): 5 s on 4 vCPUs (AMD EPYC).", "Our DFT code, r²SCAN single point (4 atoms, 4,608 k-points): 12 s on 16 vCPUs (AMD EPYC).", "Our DFT code, HSE06 single point with band energies (4 atoms, 300 k-points, bands at 6 k-points): 68 s on 16 vCPUs (AMD EPYC).", "Our DFT code, HSE06 single point (4 atoms, 300 k-points): 33 s on 16 vCPUs (AMD EPYC).", "Our DFT code, r²SCAN single point with band energies (4 atoms, 432 k-points, bands at 4 k-points): 7 s on 4 vCPUs (AMD EPYC).", "Our DFT code, r²SCAN DFPT permittivity and Born charges with their ground state, stopped by an error (4 atoms, 192 k-points): 45 s on 16 vCPUs (AMD EPYC).", "Our DFT code, HSE06 DFPT permittivity and Born charges with their ground state (4 atoms, 192 k-points): 8.1 min on 16 vCPUs (AMD EPYC).", "Our DFT code, r²SCAN DFPT Γ-point phonons with their ground state (4 atoms, 192 k-points): 5.2 min on 4 vCPUs (AMD EPYC).", "pydefect, finite-size charge corrections, 15 runs: 2 to 4 s each on 4 vCPUs (Intel Xeon), summing to 48 s.", "Its runs, timed or not, include those on the perfect crystal, and any on an element, but not those behind its hull of competing phases."]}}